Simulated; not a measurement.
{"formula": "FrRb2HgF6", "space_group": "P2_1/c", "property": "relaxed structure and formation energy", "method": {"name": "r²SCAN", "program": "dft", "known_error": "On oxides and halides in our tests, it missed measured formation enthalpies by 0.07 eV per atom and volumes by 1% on average."}, "notes": ["The values with spin–orbit coupling rest on a further run, with no atom moved and the spins started along c. All the others leave it out.", "The hull is built from a list of measured and predicted phases of these elements, in the same method. Most of those were relaxed by a learned potential and then loosely by DFT, which in a few left the potential's cell as it was.", "A label such as F1 counts that element's sites, in the structure's order.", "Our list of phases has no other structure of this formula, so none was compared.", "Nearly all the compounds of Fr from which the hull is built are copies of like elements' compounds, so a missing competing phase is likelier than usual.", "Francium has no stable isotope, so this crystal is radioactive.", "Its gap is called direct or indirect in the zone of the magnetic cell, which is twice as large as the crystal's primitive cell and folds its bands.", "r²SCAN can choose the wrong magnetic order, or give one to a crystal that really has none."], "caution": "Some of these results are doubtful; see the notes after them.", "structure": {"cell": {"a": 6.68, "b": 7.166, "c": 11.161, "beta": 123.85}, "sites": [["Fr", "2a", 0, 0, 0], ["Rb", "4e", 0.2122, 0.0387, 0.7333], ["Hg", "2d", 0.5, 0, 0.5], ["F", "4e", 0.2179, 0.1603, 0.4778], ["F", "4e", 0.2102, 0.7427, 0.8835], ["F", "4e", 0.4297, 0.1038, 0.3039]], "relaxed_in": "r²SCAN", "before_relaxation": {"source": "a guess, made by putting other elements into another crystal's structure, with its cell estimated from like compounds, by learned potentials and a fit to DFT's volumes", "space_group": "P2_1/c", "cell": {"a": 6.662, "b": 7.067, "c": 11.511, "beta": 124.41}, "sites": [["Fr", "2a", 0, 0, 0], ["Rb", "4e", 0.225, 0.0361, 0.7337], ["Hg", "2d", 0.5, 0, 0.5], ["F", "4e", 0.1961, 0.1606, 0.4752], ["F", "4e", 0.2451, 0.7465, 0.9085], ["F", "4e", 0.3979, 0.0907, 0.2901]]}}, "values": {"formation_energy_eV_per_atom": -2.289, "energy_above_hull_meV_per_atom": 24, "band_gap_eV": 0.41, "gap_is_direct": true, "least_direct_gap_eV": 0.41, "density_g_per_cm3": 5.3, "volume_Å3_per_atom": 22.18, "magnetic_order": "antiferromagnetic", "kind_of_order_is_decided_in_this_method": true, "net_moment_μB_per_formula_unit": 0.0, "formation_energy_with_spin_orbit_eV_per_atom": -2.296, "band_gap_with_spin_orbit_eV": 0.42, "dimensions_of_bonding": 3, "is_polar": false, "nearest_neighbours_Å": {"Hg–F": 2.1, "Rb–F": 2.71, "Fr–F": 2.92}, "neighbours": {"Fr": "6 F (2 at 2.92, 2 at 3.02 and 2 at 3.07 Å) [FrF₆ octahedron, angles 72 to 108°]", "Rb": "7 F (6 at 2.71 to 3.00 and 1 at 3.46 Å) [2 more F at 4.15 to 4.20 Å]", "Hg": "6 F (4 at 2.10 and 2 at 2.38 Å)", "F1": "1 Hg at 2.10 Å, 3 Rb (1 at 2.88, 1 at 3.00 and 1 at 3.46 Å) and 1 Fr at 2.92 Å", "F2": "1 Hg at 2.38 Å, 2 Rb at 2.71 and 2.77 Å and 1 Fr at 3.02 Å", "F3": "1 Hg at 2.10 Å, 2 Rb at 2.83 and 2.84 Å and 1 Fr at 3.07 Å"}, "shortest_distances_of_other_pairs_Å": {"Fr–Rb": 3.95, "Rb–Hg": 3.96}, "lowest_mixture_of_other_formulas": [{"formula": "Fr4RbHg3F12", "space_group": "Im-3m", "share_of_atoms": 0.333, "formation_energy_eV_per_atom": -2.256, "structure_is_by_analogy": true}, {"formula": "Rb2HgF6", "space_group": "P-3m1", "share_of_atoms": 0.3, "formation_energy_eV_per_atom": -2.011, "structure_is_from": "OQMD"}, {"formula": "RbF", "space_group": "Fm-3m", "share_of_atoms": 0.2, "formation_energy_eV_per_atom": -2.87, "structure_is_from": "the Materials Project"}, {"formula": "Fr2RbHgF6", "space_group": "Fm-3m", "share_of_atoms": 0.167, "formation_energy_eV_per_atom": -2.307, "structure_is_by_analogy": true}], "energy_above_that_mixture_meV_per_atom": 24}, "notes_on_the_results": {"notes": ["DFT reaches this structure both by itself and after a learned potential has taken the relaxation's first steps. No distortion of lower symmetry was looked for, except any that an order of spins or orbitals brings, so the crystal may be unstable against one.", "The formation energy is relative to bcc Fr (a calculated form, as the solid has never been made), bcc Rb, solid Hg and F₂ molecules.", "Spin–orbit coupling changes the gap by at most a third, and on average narrows the direct gaps by under a third of the least one, so the bands are taken not to be inverted by it. Its band edges weren't searched for again with spin–orbit coupling, so its gap with that may be too wide.", "In r²SCAN, a gap as narrow as this crystal's is often half the real one, or less."]}, "run_times": {"relaxation_and_ground_state": ["The learned potential PET-MAD, first guess at the structure, which DFT may not use (20 atoms): 14 s on 4 vCPUs (Intel Xeon).", "r²SCAN single point, 3 runs (20 atoms): from 35 s (36 k-points, light settings) to 2.1 min (24 k-points, spin-polarised) on 4 vCPUs (Intel Xeon), summing to 4.7 min.", "r²SCAN single point, 16 runs (spin-polarised): from 13 s (40 atoms, 18 k-points, light settings) to 2.7 min (40 atoms, 48 k-points) on 16 vCPUs, summing to 13 min.", "r²SCAN relaxation, 2 runs (20 atoms, spin-polarised): 81 s (36 k-points, 9 steps) and 9.0 min (96 k-points, 14 steps) on 16 vCPUs.", "r²SCAN single point with band energies, 3 runs (40 atoms, spin-polarised): from 3.4 min (48 k-points, bands at 21 k-points) to 9.8 min (48 k-points, bands at 68 k-points) on 16 vCPUs (Intel Xeon), summing to 17 min.", "r²SCAN+SOC single point with band energies (40 atoms, 16 k-points, bands at 12 k-points): 39 min on 16 vCPUs (Intel Xeon).", "Together these used 22 vCPU-hours."]}}